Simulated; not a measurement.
{"subject": "Segregation of Pd to the coincidence interface of Cu(111) with O-terminated α-quartz SiO2(0001)", "series": ["Guests at the coincidence interface of Cu(111) with O-terminated α-quartz SiO2(0001), in which the guest changes", "Pd at the interfaces of Cu (fcc), in which the other material or the faces that meet changes"], "method": "Plane-wave PAW r²SCAN, at a cutoff of 540 eV, with no spin–orbit coupling, zero-point energy or entropy. The periodic cell has 138 sites and one guest for every 0.66 nm² of the interface, 8.8 Å from its images. Its size is fixed, and its second interface, whose atoms are held, is 14.3 Å away across the Cu. The learned potential PET-MAD proposed forms at the interface from 24 starts. r²SCAN relaxed 9 of those forms, mostly the likeliest to be lowest. The perfect crystal, in a cell of 108 sites, was searched likewise. The starts had the guest both on sites and in holes, and an atom that it replaces goes to the perfect crystal. A guest beside a vacancy wasn't tried, and a large one may lie lower there. Nor was it tried on the sites of the SiO2 or inside that, where it may lie lower. Relaxations ran to 0.015 eV/Å, looser than the program's default, on 6 k-points with a Gaussian smearing of 0.25 eV. Each energy is a single point on 36 k-points, at a smearing of 0.15 eV, with a search for lower electronic states, extrapolated to no smearing. In those the program solves a few k-points and interpolates to the rest, which isn't its default, and the search's trials take a coarser mesh. The other cells' meshes are about as dense. The other methods are such single points on r²SCAN's lowest structures, scaled to their own volume of Cu: PBEsol (510 eV, lengths × 0.9964) and RPBE (510 eV, lengths × 1.0269). Neighbours are an element's atoms up to 1.25 times as far as its nearest. A segregation energy is a form's energy less that of the guest's lowest form in the perfect crystal, so a negative one means that the interface binds it. Whether the guest would dissolve or precipitate isn't tested.", "known_errors": "In our tests on 6 cases at interfaces, twice the area moved the lowest segregation energy by 0.04 eV on average (8% of the mean size, and at most 0.11 eV), and the change in the work of separation by 0.07 eV on average (8% of the mean size, and at most 0.18 eV). Harder searches on other potentials found a form over 0.05 eV lower, in the bulk or at the interface, in none of 20 random cases, and on the faces in 4 of 20. None of those tests had a compound wire or SiO2. ", "lab_check": "Too few measurements could be compared to pass or fail our segregation energies at interfaces. Against the only one, a loosely measured enthalpy at Al's interface with Al₂O₃, r²SCAN bound the guest too weakly, by 57% of the measured size.", "clean_interface": {"method": "r²SCAN", "surface_cells_of_wire_and_partner": [4, 1], "angle_between_their_shortest_lattice_vectors_deg": 0.0, "wire_strain_percent": 0, "partner_principal_strains_percent": [2.8, 2.8], "wire_thickness_A": 14.3, "partner_thickness_A": 10.9, "wire_atoms_in_a_full_layer": 12, "wire_atoms_added_at_the_interface": 3, "wires_outer_layers": [{"atoms": 3, "spacing_from_the_partners_first_layer_A": 0.12}, {"atoms": 12, "spacing_from_the_partners_first_layer_A": 2.1}], "pairs_across_the_interface": {"Cu-O": {"shortest_A": 1.81, "within_2.38_A": {"pairs_per_nm2": 18.1, "mean_A": 1.93}}, "Cu-Si": {"shortest_A": 2.73, "within_2.92_A": {"pairs_per_nm2": 9.0, "mean_A": 2.76}}}, "work_of_separation_J_m2": 4.25, "parted_face": "The faces keep the interface's own arrangement or number of atoms, so they aren't both perfect.", "work_of_adhesion_against_a_perfect_face_J_m2": 3.77, "work_of_parting_one_layer_within_the_wire_J_m2": 3.17, "bonds_that_the_partners_bare_face_formed_A": {"O-O": [1.61, 1.61, 1.61]}, "found_by": "learned potentials' searches over translations and the number of the wire's atoms, with the lowest forms relaxed in r²SCAN. The orientation and termination were chosen, and the interface was kept sharp."}, "in_the_perfect_crystal": [{"form": "in place of Cu", "r²SCAN": {"site_without_the_guest": {"neighbours": "12 Cu at a mean 2.53 Å", "Voronoi_volume_A3": 11.4}, "guest_to_neighbours_A": {"Cu": [2.57, 2.57, 2.57, 2.57, 2.57, 2.57, 2.57, 2.57, 2.57, 2.57, 2.57, 2.57]}, "guest_Voronoi_volume_A3": 12.0, "largest_move_of_the_host_A": 0.04, "guest_Bader_charge_e": -0.42}}], "at_the_interface": [{"form": "in place of Cu, 1.4 Å from the plane", "such_places_per_nm2": 4.52, "r²SCAN": {"site_without_the_guest": {"neighbours": "10 Cu at a mean 2.50 Å and 4 O at a mean 3.39 Å", "Voronoi_volume_A3": 12.8}, "guest_to_neighbours_A": {"Cu": [2.51, 2.52, 2.52, 2.53, 2.55, 2.57, 2.58, 2.58, 2.59, 2.61], "O": [3.12, 3.16, 3.57, 3.59]}, "guest_Voronoi_volume_A3": 13.8, "largest_move_of_the_host_A": 0.12, "guest_Bader_charge_e": -0.38, "segregation_energy_eV": 0.01}}, {"form": "in place of Cu, 3.3 Å from the plane", "such_places_per_nm2": 4.52, "r²SCAN": {"site_without_the_guest": {"neighbours": "12 Cu at a mean 2.53 Å", "Voronoi_volume_A3": 11.5}, "guest_to_neighbours_A": {"Cu": [2.51, 2.54, 2.54, 2.56, 2.58, 2.59, 2.6, 2.6, 2.6, 2.6, 2.6, 2.61]}, "guest_Voronoi_volume_A3": 12.1, "largest_move_of_the_host_A": 0.09, "guest_Bader_charge_e": -0.39, "segregation_energy_eV": 0.02}}, {"form": "in place of Cu, 1.4 Å from the plane", "such_places_per_nm2": 4.52, "r²SCAN": {"site_without_the_guest": {"neighbours": "10 Cu at a mean 2.50 Å and 4 O at a mean 3.39 Å", "Voronoi_volume_A3": 12.9}, "guest_to_neighbours_A": {"Cu": [2.52, 2.52, 2.53, 2.53, 2.54, 2.57, 2.58, 2.59, 2.59, 2.61], "O": [3.12, 3.17, 3.55, 3.59]}, "guest_Voronoi_volume_A3": 13.8, "largest_move_of_the_host_A": 0.12, "guest_Bader_charge_e": -0.38, "segregation_energy_eV": 0.03}}, {"form": "in place of Cu, 3.3 Å from the plane", "such_places_per_nm2": 4.52, "r²SCAN": {"site_without_the_guest": {"neighbours": "12 Cu at a mean 2.53 Å", "Voronoi_volume_A3": 11.5}, "guest_to_neighbours_A": {"Cu": [2.5, 2.53, 2.54, 2.56, 2.58, 2.6, 2.6, 2.6, 2.61, 2.61, 2.61, 2.62]}, "guest_Voronoi_volume_A3": 12.1, "largest_move_of_the_host_A": 0.09, "guest_Bader_charge_e": -0.39, "segregation_energy_eV": 0.05}}, {"form": "in place of Cu, 1.1 Å from the plane", "such_places_per_nm2": 4.52, "r²SCAN": {"site_without_the_guest": {"neighbours": "1 O at a mean 2.05 Å and 10 Cu at a mean 2.59 Å", "Voronoi_volume_A3": 11.9}, "guest_to_neighbours_A": {"O": [2.3], "Cu": [2.56, 2.56, 2.56, 2.57, 2.58, 2.58, 2.6, 2.61, 2.64, 2.85]}, "guest_Voronoi_volume_A3": 12.8, "largest_move_of_the_host_A": 0.25, "guest_Bader_charge_e": -0.17, "segregation_energy_eV": 0.08}}, {"form": "in place of Cu, 3.3 Å from the plane (the tightest site)", "such_places_per_nm2": 4.52, "r²SCAN": {"site_without_the_guest": {"neighbours": "12 Cu at a mean 2.52 Å", "Voronoi_volume_A3": 11.2}, "guest_to_neighbours_A": {"Cu": [2.49, 2.49, 2.53, 2.54, 2.56, 2.56, 2.56, 2.57, 2.57, 2.6, 2.6, 2.65]}, "guest_Voronoi_volume_A3": 11.9, "largest_move_of_the_host_A": 0.08, "guest_Bader_charge_e": -0.4, "segregation_energy_eV": 0.08}}, {"form": "in place of Cu, 0.7 Å from the plane, towards the SiO2 (the roomiest site)", "such_places_per_nm2": 4.52, "r²SCAN": {"site_without_the_guest": {"neighbours": "2 O at a mean 1.81 Å and 4 Cu at a mean 2.66 Å", "Voronoi_volume_A3": 13.3}, "guest_to_neighbours_A": {"O": [2.02, 2.02], "Cu": [2.44, 2.45, 2.85, 2.86]}, "guest_Voronoi_volume_A3": 14.5, "largest_move_of_the_host_A": 0.21, "guest_Bader_charge_e": 0.37, "segregation_energy_eV": 0.97}}], "lowest_form": {"segregation_energy_eV": {"r²SCAN": 0.01, "PBEsol": 0.07, "RPBE": 0.06}, "agreement": "In PBEsol and RPBE the guest prefers the bulk. In r²SCAN the value is within 0.05 eV of zero. They span 0.06 eV, or 86% of the largest."}, "cohesion": {"method": "The cell is parted between its two materials by 13 Å of vacuum, with a dipole correction, and relaxed. The change in the work of separation is the guest's energy on the faces less that in its lowest form at the interface (Rice and Wang's measure), so a positive one strengthens it and a negative one embrittles it. This is ideal brittle parting, with no plasticity, and it matters only as far as the guest gathers there. r²SCAN relaxed 3 of the potential's forms on the faces. The two materials stay joined at the cell's second interface.", "lab_check": "This sort missed its lab check, of the sign of a guest's effect on adhesion. With the guest in the lowest form that counted on either face, r²SCAN (in some cases r²SCAN+rVV10) had the right sign in 12 of 13 cases where it lowers a measured adhesion, and in 6 of 11 where it raises one (3 of 11 before we found values on oxides' faces unsound, and stopped counting them). With the guest kept on the wire's face those were 9 of 13 and 9 of 11. Most of the measurements are loose, and a bare face can be far more reactive than a real one.", "doubts": ["The bare oxygen-rich face is far more reactive than a real one, and the lowest way of pairing its oxygens wasn't searched for.", "Some of these results are doubtful; see the notes after them."], "with_the_guest_on_the_face_of_the_wire": {"form": "in place of Cu, 1.6 Å beneath the outermost plane of the face of Cu, which is only of adatoms, though open to the vacuum", "r²SCAN": {"site_without_the_guest": {"neighbours": "10 Cu at a mean 2.52 Å", "Voronoi_volume_A3": 14.2}, "guest_to_neighbours_A": {"Cu": [2.57, 2.58, 2.59, 2.59, 2.59, 2.61, 2.64, 2.68, 2.7, 2.71, 2.92]}, "largest_move_of_the_host_A": 1.07, "guest_Bader_charge_e": -0.38, "change_in_work_function_eV": 0.04}}, "with_the_guest_on_the_face_of_the_other_material": "No value is given. That parting may be the easier one.", "notes_on_the_results": {"doubts": ["A form that counts on the faces moves three or more of the host's atoms by over 0.6 Å in this narrow cell, so its energy may depend on the coverage. ", "The clean Cu parts more easily within itself, so this isn't where the joint would break, and its own atoms may also gain by staying on the other face."]}}, "structure": {"about": "The lowest form at the interface, relaxed in r²SCAN, in Å, from the guest outwards. The interface is normal to z.", "cell": [[7.585, 4.379, 0.0], [-7.585, 4.379, 0.0], [0.928, 1.624, 25.148]], "atoms": "Pd 0.00 0.00 0.00; Cu 0.70 -1.18 2.11; Cu -1.24 0.72 -2.07; Cu -1.28 2.17 -0.08; Cu 1.35 0.74 -2.00; Cu 0.05 -1.49 -2.07; Cu -2.57 -0.05 0.15; Cu -1.26 -2.24 0.19; Cu 1.33 2.21 0.17; Cu 2.59 -0.03 0.16; Cu 1.29 -2.26 -0.05; O 2.24 -0.22 2.16; O -0.88 -2.08 2.21; Cu -2.44 -1.46 -1.96; Cu 0.08 2.91 -1.97; O -2.83 -0.24 2.16; Cu 2.60 -1.47 -1.96; O 1.62 2.32 2.20; Si 2.01 1.05 3.13; Cu -3.72 0.73 -1.97; Cu -1.90 3.25 2.03; Cu -1.19 -3.65 -1.97; Cu 0.07 1.45 -4.07; Cu 0.01 4.33 0.15; O 0.84 0.68 4.20; Cu -1.20 -0.75 -4.10; Cu 1.34 -0.75 -4.07; Cu -3.77 2.17 0.17; Cu 3.82 2.13 -0.07; Cu 3.83 0.70 -2.04; Cu 1.29 -3.68 -2.03; O -1.68 1.41 3.91; Si -3.05 1.03 3.13; Si -0.53 -3.36 3.13; O -0.32 4.14 2.15; O -3.45 2.30 2.20; Cu -4.40 -1.13 2.02; Cu -2.47 1.44 -4.10; O 0.85 -3.00 3.92; Cu 0.06 -2.94 -4.09; Cu -5.05 -0.01 -0.07; Cu 2.59 1.44 -4.10; Cu 5.06 -0.02 -0.07; Si -0.55 0.95 4.97; O 3.38 1.42 3.92; Cu -3.72 -0.74 -4.06; Cu -2.46 -2.94 -4.05; Cu -5.01 -1.48 -2.05; Cu 2.60 -2.94 -4.05; Cu 3.85 -0.75 -4.09; Cu 5.09 -1.48 -2.06; O -1.00 -0.43 5.67; O -4.21 0.67 4.21; Cu 0.08 -0.02 -6.14; O -0.36 2.13 6.05; Cu -1.19 2.16 -6.13; Cu -2.46 -0.03 -6.15; Cu -1.19 -2.22 -6.15; Cu 1.34 -2.22 -6.13; Cu 1.34 2.16 -6.15; Cu 2.60 -0.03 -6.15; Si 4.51 0.95 4.98; O 2.16 -2.25 6.05; O 4.05 -0.43 5.67; O 1.54 3.94 5.68; Si -1.95 -1.14 6.77; O 5.90 0.67 4.20; Cu -3.71 -2.22 -6.13; Cu -6.26 -0.75 -4.09; Si 0.58 3.23 6.78; Si 3.10 -1.15 6.77; Si -5.60 0.94 4.98; Cu 0.07 -4.41 -6.15; Cu 3.86 -2.22 -6.15; Cu 6.39 -0.75 -4.06; O 2.15 -0.04 7.44; Cu -4.98 -0.02 -6.13; O 4.70 2.13 6.06; O -2.90 -0.03 7.44; Cu 5.13 -0.02 -6.13; O -1.00 -1.86 7.86; Cu -1.18 0.70 -8.21; Cu 0.09 -1.50 -8.19; Cu 1.35 0.69 -8.22; O 1.51 2.51 7.87; O -0.38 4.35 7.44; Cu -2.46 -1.50 -8.20; Cu 0.07 2.88 -8.20; Cu 2.60 -1.50 -8.21; Si 1.99 1.13 8.56; O -3.54 2.51 7.86; Cu -3.71 0.69 -8.22; Cu -1.18 -3.69 -8.22; Cu 1.35 -3.68 -8.20; Cu 3.88 0.70 -8.20; Si -3.06 1.13 8.56; Si -0.53 -3.25 8.56; O -1.63 1.39 9.25; Cu -4.97 -1.49 -8.19; O 0.89 0.65 9.64; O 0.90 -2.99 9.25; Cu 5.15 -1.49 -8.19; O 3.43 1.39 9.25; Cu -1.17 -0.79 -10.22; Cu 0.08 1.42 -10.29; Si -0.54 0.91 10.35; Cu 1.34 -0.80 -10.30; O -4.17 0.66 9.63; Cu -2.42 1.44 -10.27; Cu 0.11 -2.94 -10.27; Cu 2.64 1.44 -10.27; Cu 3.88 -0.79 -10.22; Cu -2.45 -2.96 -10.29; Cu -3.72 -0.80 -10.30; Cu 2.61 -2.96 -10.29; O -1.02 -0.41 11.15; Si 4.52 0.91 10.35; O 5.95 0.66 9.63; O -0.35 2.07 11.49; Si -5.60 0.91 10.35; O 4.04 -0.41 11.15; O 2.17 -2.31 11.49; O 1.51 3.97 11.15; Cu -6.23 -0.79 -10.22; Cu 6.39 -0.80 -10.30; Cu 0.11 -0.09 -12.28; Cu -2.50 -0.06 -12.19; Cu 2.56 -0.06 -12.19; Cu -1.11 -2.27 -12.27; Cu 1.42 2.11 -12.27; O 4.70 2.07 11.49; Cu 2.36 -0.56 12.51; Cu -2.70 -0.56 12.51; Cu 0.03 -4.43 -12.19; Cu -0.17 3.81 12.51; Cu 3.95 -2.27 -12.27; Cu -4.95 -0.09 -12.28; Cu 5.16 -0.09 -12.28"}, "run_times": ["relaxations with the learned potential PET-MAD, which propose the guest's sites, 3 runs (108 to 138 atoms): 156 to 499 s each on 16 vCPUs (AMD EPYC, Intel Xeon).", "r²SCAN relaxation, 15 runs (108 to 138 atoms): 102 to 1,352 s each on 8 vCPUs (AMD EPYC, AMD EPYC 9755, Intel Xeon).", "r²SCAN single point, with a search for lower electronic states, in the DFT code, 2 runs (108 to 138 atoms): 44 s each on one H200.", "r²SCAN single point, with a search for lower electronic states, in the DFT code, 2 runs (108 to 138 atoms): 829 to 839 s each on 16 vCPUs (AMD EPYC, AMD EPYC 9755).", "PBEsol stresses of the perfect crystal, for its lattice, in the DFT code (1 atoms): 4 s on 16 vCPUs (AMD EPYC).", "PBEsol single point, with a search for lower electronic states, in the DFT code, 5 runs (108 to 138 atoms): 25 to 45 s each on one H100.", "PBEsol single point, with a search for lower electronic states, in the DFT code (108 atoms): 24 s on one H200.", "RPBE stresses of the perfect crystal, for its lattice, in the DFT code (1 atoms): 5 s on 16 vCPUs (AMD EPYC).", "RPBE single point, with a search for lower electronic states, in the DFT code, 3 runs (108 to 138 atoms): 24 to 53 s each on one H100.", "RPBE single point, with a search for lower electronic states, in the DFT code, 3 runs (108 to 138 atoms): 30 to 48 s each on one H200.", "r²SCAN single point, with a search for lower electronic states, in the DFT code, 9 runs (138 atoms): 48 to 74 s each on one H100.", "r²SCAN relaxation (138 atoms): 218 s on 16 vCPUs (AMD EPYC).", "r²SCAN relaxation, 5 runs (138 atoms): 14 to 19 s each on one H100."]}